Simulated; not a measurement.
{"formula": "Nb2V2GeSi", "space_group": "P4mm", "property": "magnetic moments under pressure", "method": {"name": "r²SCAN, from cells of slightly less and more volume with the shape and atoms relaxed, at 0 K", "program": "dft", "known_error": "In our tests of r²SCAN on three strongly magnetic metals, the net moment's fall with pressure was within 12% of the measured one in two of them, but three times too small in YFe₂, and in 29 crystals whose d ln m/d ln V was 1 or more, another meta-GGA found no magnetic order in half, and typically differed by a factor of two in the rest."}, "caution": "The crystal's structure or ground state is in some doubt; see the notes after the results.", "values": {"log_moment_slope_with_log_volume": 12.3, "hydrostatic_bulk_modulus_GPa": 190}, "structure": {"cell": {"a": 3.566, "c": 7.074}, "sites": [["Nb", "1a", 0, 0, 0], ["Nb", "1b", 0.5, 0.5, 0.2766], ["V", "2c", 0.5, 0, 0.6476], ["Ge", "1a", 0, 0, 0.385], ["Si", "1b", 0.5, 0.5, 0.8996]], "relaxed_in": "r²SCAN", "starting_structure": "a calculated one from the Open Quantum Materials Database"}, "ground_state": {"method": "r²SCAN", "program": "dft", "energy_above_hull_meV_per_atom": 26, "magnetic_order": "antiferromagnetic", "kind_of_order_is_decided_in_this_method": false}, "notes_on_the_results": {"notes": ["With 2% less and more volume (steps of 0.02 in ln V), and the shape and atoms relaxed, in the same magnetic order, the pressure changes by +3.99 and −3.62 GPa, which is a bulk modulus of 190 GPa. Each 1% of volume changes a by 0.34% and c by 0.32%.", "The integral of the spin density's size, which is 0.18 μB per atom, changes by −24.13% when squeezed and by +25.26% when stretched, so d ln m/d ln V is 12.35.", "The remaining notes are on the crystal's structure and ground state.", "The magnetic order is undecided, since the lowest states are too close to rank with confidence. Only some starts reach its moments, and DFT often gives such a metal moments that the real one lacks, so this one's may not be real."]}, "run_times": {"this_property": ["r²SCAN relaxation in a fixed cell, 5 runs (6 atoms, 968 k-points, spin-polarised): from 26 s (2 steps) to 46 s (4 steps) on 16 vCPUs (AMD EPYC), summing to 2.9 min."]}}